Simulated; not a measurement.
{"subject": "Diffusion of Li along the Σ5 (310)[001] symmetric tilt boundary of Cu (fcc)", "series": ["Solutes and the host's own atoms diffusing along the Σ5 (310)[001] symmetric tilt boundary of Cu (fcc), in which the moving element changes", "Diffusion of Li along grain boundaries of Cu (fcc), in which the boundary changes", "Diffusion of Li along the Σ5 (310)[001] symmetric tilt boundary of metals, in which the host changes"], "method": "Plane-wave PAW r²SCAN, at a cutoff of 450 eV, with no spin–orbit coupling, zero-point energy, tunnelling or entropy. The periodic cell has 160 sites and one defect, 9.1 Å from its images. Its size is fixed, as are the atoms at its second boundary, 11.6 Å away. The perfect crystal's cell has 108 sites, and meshes that are about as dense. A learned potential proposed the defect's forms and the hops between them, some of several atoms at once, within about 4.5 Å of the boundary. An optimiser of ours then relaxed on r²SCAN's forces the forms that might be lowest, and the forms and saddles of the lowest routes, aiming at 0.03 eV/Å, on 4 k-points and with a Gaussian smearing of 0.25 eV. Those runs had no spin. It passed by those of the host's hops that the potential, corrected by the case's DFT results, put about 0.3 eV or more under their route's top. Hops in which atoms pass from site to site in a ring round the cell were left out. Each relaxed hop was traced from end to end, in steps that move no atom by more than about 1 Å, so a short one may have no points but its ends and its top. No frequencies were calculated. Each energy is a single point on 32 k-points, with a search for lower electronic states, extrapolated from a smearing of 0.15 eV. There the program solves a few k-points and interpolates to the rest, and the search's trials take a coarser mesh. The other methods are such single points on r²SCAN's deciding structures, on 32 k-points, scaled to their own volume of Cu: PBEsol (360 eV, lengths × 0.9964) and RPBE (360 eV, lengths × 1.0269). Lengths, charges and moments are r²SCAN's. A route is a chain of hops that carries Li on without end, at least partly along the named direction, and its migration barrier is its highest point over that defect's lowest form. A guest and its vacancy or extra atom travel together, within about half the cell's width, so routes on which they part are left out. Each activation energy counts from the lowest state in its own cell, so where the boundary binds the mover it can have a higher one than the crystal and still carry more. An activation energy adds the cost of forming that defect from the lowest state of Li in the same cell, with the host's atoms taken from or given to the perfect crystal.", "known_errors": "In random cases without a gap, a second search, twice as hard and on another potential, changed the easiest direction's value by 0.03 eV on average (2% of the mean value), and by over 0.1 eV in 4 of 32, and the other direction's by 0.02 eV on average (1% of the mean value), and by over 0.1 eV in 3 of 32. In tests, mostly of metals' grain boundaries, a new search in a cell of about twice the area changed the easiest direction's value by 0.15 eV on average (8% of the mean value), and by over 0.1 eV in 7 of 12, and the other direction's by 0.13 eV on average (6% of the mean value), and by over 0.1 eV in 3 of 11. One ordered boundary or interface at 0 K isn't a real one, which is more disordered and has many routes.", "lab_check": "This sort missed its lab check, of activation energies in metals. Differences between guests in one metal were off by 0.41 eV, or 148% of their measured size. Differences between metals' self-diffusion were off by 0.50 eV, or 54% of their measured size. Most guests' measurements are of the triple product, which includes segregation, and were compared with the route's top over the guest in the perfect crystal. The median of three of our higher-energy boundaries stood for a polycrystal. Each was taken in its easiest direction, though a real polycrystal needs the harder ones too.", "clean_boundary": {"method": "r²SCAN", "crystal": "fcc", "sigma": 5, "disorientation_deg": 36.87, "energy_J_m2": 0.972, "excess_volume_A": 0.33, "work_of_separation_J_m2": 2.82, "roomiest_hole_radius_A": 2.03, "roomiest_hole_radius_in_the_bulk_A": 1.79, "repeat_in_coincidence_cells": 1, "found_by": "A search of 1,189 trials on interatomic potentials, ranked by the learned PET-MAD, varied the grains' slide, the boundary's number of atoms and its repeat, at the crystal's composition. r²SCAN relaxed the lowest candidates, and this is the lowest of those that ended soundly, or the simplest that ties with it."}, "in_the_perfect_crystal": [{"defect": "Li on a site", "searched": {"PET-MAD": {"starts": 5, "forms": 1}, "r²SCAN": {"forms": 1}}, "forms": [{"form": "A", "Li": {"neighbours_A": {"Cu": [2.54, 2.54, 2.54, 2.54, 2.54, 2.54, 2.54, 2.54, 2.54, 2.54, 2.54, 2.54]}, "next_atom_beyond_those_A": 3.56, "Voronoi_volume_A3": 11.6, "from_the_nearest_Cu_site_A": 0.0, "Bader_charge_e": 0.84}, "over_the_lowest_form_eV": {"r²SCAN": 0.0}}], "lowest_form_over_the_lowest_state_of_Li_here_eV": {"r²SCAN": 0.0, "PBEsol": 0.0, "RPBE": 0.0}}, {"defect": "Li in place of Cu, with one Cu vacancy", "searched": {"PET-MAD": {"starts": 20, "forms": 9, "paths": 26}, "r²SCAN": {"forms": 9, "paths": 2, "further_tops_looked_at": 8}}, "forms": [{"form": "A", "Li": {"neighbours_A": {"Cu": [2.5, 2.5, 2.5, 2.5, 2.53, 2.53, 2.59, 2.59, 2.59, 2.59, 2.65]}, "next_atom_beyond_those_A": 3.43, "Voronoi_volume_A3": 12.8, "from_the_nearest_Cu_site_A": 0.14, "Bader_charge_e": 0.84}, "emptiest_Cu_site_before_it_was_emptied": {"neighbours_A": {"Cu": [2.53, 2.53, 2.53, 2.53, 2.53, 2.53, 2.53, 2.53, 2.53, 2.53, 2.53, 2.53]}, "next_atom_beyond_those_A": 3.58, "Voronoi_volume_A3": 11.4}, "nearest_atom_to_that_site_now_A": 2.39, "Li_to_that_A": 2.39, "over_the_lowest_form_eV": {"r²SCAN": 0.0}}, {"form": "B", "Li": {"neighbours_A": {"Cu": [2.53, 2.53, 2.53, 2.53, 2.54, 2.54, 2.54, 2.54, 2.54, 2.54, 2.55, 2.56]}, "next_atom_beyond_those_A": 3.55, "Voronoi_volume_A3": 11.6, "from_the_nearest_Cu_site_A": 0.02, "Bader_charge_e": 0.84}, "emptiest_Cu_site_before_it_was_emptied": {"neighbours_A": {"Cu": [2.53, 2.53, 2.53, 2.53, 2.53, 2.53, 2.53, 2.53, 2.53, 2.53, 2.53, 2.53]}, "next_atom_beyond_those_A": 3.58, "Voronoi_volume_A3": 11.4}, "nearest_atom_to_that_site_now_A": 2.48, "Li_to_that_A": 5.04, "over_the_lowest_form_eV": {"r²SCAN": 0.02}}, {"form": "C", "Li": {"neighbours_A": {"Cu": [2.54, 2.54, 2.54, 2.54, 2.54, 2.54, 2.54, 2.54, 2.54, 2.54, 2.54, 2.54]}, "next_atom_beyond_those_A": 3.56, "Voronoi_volume_A3": 11.6, "from_the_nearest_Cu_site_A": 0.01, "Bader_charge_e": 0.84}, "emptiest_Cu_site_before_it_was_emptied": {"neighbours_A": {"Cu": [2.53, 2.53, 2.53, 2.53, 2.53, 2.53, 2.53, 2.53, 2.53, 2.53, 2.53, 2.53]}, "next_atom_beyond_those_A": 3.58, "Voronoi_volume_A3": 11.4}, "nearest_atom_to_that_site_now_A": 2.5, "Li_to_that_A": 6.19, "over_the_lowest_form_eV": {"r²SCAN": 0.04}}, {"form": "D", "Li": {"neighbours_A": {"Cu": [2.53, 2.53, 2.54, 2.54, 2.54, 2.54, 2.54, 2.54, 2.54, 2.55, 2.55, 2.55]}, "next_atom_beyond_those_A": 3.55, "Voronoi_volume_A3": 11.6, "from_the_nearest_Cu_site_A": 0.01, "Bader_charge_e": 0.84}, "emptiest_Cu_site_before_it_was_emptied": {"neighbours_A": {"Cu": [2.53, 2.53, 2.53, 2.53, 2.53, 2.53, 2.53, 2.53, 2.53, 2.53, 2.53, 2.53]}, "next_atom_beyond_those_A": 3.58, "Voronoi_volume_A3": 11.4}, "nearest_atom_to_that_site_now_A": 2.49, "Li_to_that_A": 4.37, "over_the_lowest_form_eV": {"r²SCAN": 0.04}}], "lowest_form_over_the_lowest_state_of_Li_here_eV": {"r²SCAN": 1.12, "PBEsol": 1.21, "RPBE": 0.97}, "main_hops": [{"hop": 1, "between_forms": ["A", "A"], "atoms_that_move_A": [["Li", 2.26]], "Li_at_the_top": {"neighbours_A": {"Cu": [2.33, 2.33, 2.33, 2.33, 2.76, 2.76, 2.77, 2.77]}, "next_atom_beyond_those_A": 3.29, "Voronoi_volume_A3": 14.5, "Bader_charge_e": 0.85}, "top_over_its_two_ends_eV": {"r²SCAN": [0.29, 0.29]}, "top_over_the_lowest_form_eV": {"r²SCAN": 0.29}}, {"hop": 2, "between_forms": ["A", "D"], "atoms_that_move_A": [["Cu", 2.46]], "Cu_at_the_top": {"neighbours_A": {"Cu": [2.33, 2.33, 2.33, 2.34, 2.7, 2.73, 2.73, 2.74]}, "next_atom_beyond_those_A": 3.2, "Voronoi_volume_A3": 14.3, "Bader_charge_e": 0.06}, "top_over_its_two_ends_eV": {"r²SCAN": [0.77, 0.73]}, "top_over_the_lowest_form_eV": {"r²SCAN": 0.77}}], "lowest_route_in_any_direction": {"hops_in_a_repeat": 7, "repeat_A": 2.53, "highest_hop": 2, "migration_barrier_eV": {"r²SCAN": 0.77, "PBEsol": 0.78, "RPBE": 0.66}}}, {"defect": "Li as an interstitial, or on a site beside an interstitial Cu atom", "not_calculated": "The learned potential put this defect's forms, and any routes that it found, over 1 eV above another's."}], "at_the_boundary": [{"defect": "Li on a site", "searched": {"PET-MAD": {"starts": 25, "forms": 9}, "r²SCAN": {"forms": 2}}, "forms": [{"form": "A", "Li": {"height_A": 0.0, "neighbours_A": {"Cu": [2.64, 2.64, 2.68, 2.68, 2.68, 2.68, 2.85, 2.85, 2.85, 2.85, 2.88, 2.88, 2.88, 2.88]}, "next_atom_beyond_those_A": 3.53, "Voronoi_volume_A3": 14.7, "from_the_nearest_Cu_site_A": 0.06, "Bader_charge_e": 0.86}, "over_the_lowest_form_eV": {"r²SCAN": 0.0}}], "lowest_form_over_the_lowest_state_of_Li_here_eV": {"r²SCAN": 0.0, "PBEsol": 0.0, "RPBE": 0.0}}, {"defect": "Li in place of Cu, with one Cu vacancy", "searched": {"PET-MAD": {"starts": 202, "forms": 170, "paths": 396}, "r²SCAN": {"forms": 24, "paths": 21, "further_tops_looked_at": 13}}, "forms": [{"form": "A", "Li": {"height_A": 0.01, "neighbours_A": {"Cu": [2.59, 2.64, 2.64, 2.87, 2.87, 2.88, 2.88, 2.98, 3.0, 3.17, 3.17, 3.19, 3.19]}, "next_atom_beyond_those_A": 3.41, "Voronoi_volume_A3": 17.0, "from_the_nearest_Cu_site_A": 1.13, "Bader_charge_e": 0.88}, "emptiest_Cu_site_before_it_was_emptied": {"height_A": 1.15, "neighbours_A": {"Cu": [2.29, 2.42, 2.44, 2.44, 2.44, 2.51, 2.52, 2.52, 2.65, 2.65]}, "next_atom_beyond_those_A": 3.43, "Voronoi_volume_A3": 11.9}, "nearest_atom_to_that_site_now_A": 1.16, "Li_to_that_A": 1.16, "over_the_lowest_form_eV": {"r²SCAN": 0.0}}, {"form": "B", "Li": {"height_A": 1.3, "neighbours_A": {"Cu": [2.39, 2.47, 2.49, 2.51, 2.54, 2.66, 2.79, 2.85, 2.86, 2.9, 2.98, 3.01]}, "next_atom_beyond_those_A": 3.3, "Voronoi_volume_A3": 14.1, "from_the_nearest_Cu_site_A": 0.43, "Bader_charge_e": 0.85}, "emptiest_Cu_site_before_it_was_emptied": {"height_A": 1.15, "neighbours_A": {"Cu": [2.29, 2.42, 2.44, 2.44, 2.44, 2.51, 2.52, 2.52, 2.65, 2.65]}, "next_atom_beyond_those_A": 3.43, "Voronoi_volume_A3": 11.9}, "nearest_atom_to_that_site_now_A": 1.93, "Li_to_that_A": 2.16, "over_the_lowest_form_eV": {"r²SCAN": 0.47}}, {"form": "C", "Li": {"height_A": 1.46, "neighbours_A": {"Cu": [2.39, 2.41, 2.53, 2.54, 2.54, 2.59, 2.6, 2.6, 2.61, 2.63, 2.85, 2.98]}, "next_atom_beyond_those_A": 3.53, "Voronoi_volume_A3": 12.5, "from_the_nearest_Cu_site_A": 0.12, "Bader_charge_e": 0.84}, "emptiest_Cu_site_before_it_was_emptied": {"height_A": 1.15, "neighbours_A": {"Cu": [2.29, 2.42, 2.44, 2.44, 2.44, 2.51, 2.52, 2.52, 2.65, 2.65]}, "next_atom_beyond_those_A": 3.43, "Voronoi_volume_A3": 11.9}, "nearest_atom_to_that_site_now_A": 1.9, "Li_to_that_A": 3.56, "over_the_lowest_form_eV": {"r²SCAN": 0.62}}, {"form": "D", "Li": {"height_A": 1.09, "neighbours_A": {"Cu": [2.25, 2.45, 2.45, 2.46, 2.46, 2.55, 2.57, 2.62, 2.71, 2.75]}, "next_atom_beyond_those_A": 3.45, "Voronoi_volume_A3": 12.4, "from_the_nearest_Cu_site_A": 0.06, "Bader_charge_e": 0.84}, "emptiest_Cu_site_before_it_was_emptied": {"height_A": 0.0, "neighbours_A": {"Cu": [2.41, 2.41, 2.43, 2.43, 2.43, 2.43, 2.51, 2.51, 2.56, 2.56]}, "next_atom_beyond_those_A": 3.46, "Voronoi_volume_A3": 11.4}, "nearest_atom_to_that_site_now_A": 2.27, "Li_to_that_A": 4.37, "over_the_lowest_form_eV": {"r²SCAN": 0.78}}, {"form": "E", "Li": {"height_A": 1.51, "neighbours_A": {"Cu": [2.39, 2.46, 2.55, 2.56, 2.57, 2.59, 2.63, 2.65, 2.69, 2.84, 3.01]}, "next_atom_beyond_those_A": 3.36, "Voronoi_volume_A3": 13.8, "from_the_nearest_Cu_site_A": 0.15, "Bader_charge_e": 0.85}, "emptiest_Cu_site_before_it_was_emptied": {"height_A": 2.1, "neighbours_A": {"Cu": [2.41, 2.42, 2.51, 2.51, 2.53, 2.53, 2.55, 2.55, 2.55, 2.55, 2.83, 2.83]}, "next_atom_beyond_those_A": 3.56, "Voronoi_volume_A3": 11.8}, "nearest_atom_to_that_site_now_A": 1.88, "Li_to_that_A": 2.41, "over_the_lowest_form_eV": {"r²SCAN": 0.86}}, {"form": "F", "Li": {"height_A": 1.42, "neighbours_A": {"Cu": [2.4, 2.4, 2.54, 2.55, 2.55, 2.59, 2.59, 2.61, 2.61, 2.67, 2.87, 3.04]}, "next_atom_beyond_those_A": 3.43, "Voronoi_volume_A3": 12.7, "from_the_nearest_Cu_site_A": 0.17, "Bader_charge_e": 0.85}, "emptiest_Cu_site_before_it_was_emptied": {"height_A": 2.71, "neighbours_A": {"Cu": [2.44, 2.44, 2.5, 2.51, 2.51, 2.52, 2.52, 2.54, 2.56, 2.56, 2.56, 2.89]}, "next_atom_beyond_those_A": 3.55, "Voronoi_volume_A3": 11.6}, "nearest_atom_to_that_site_now_A": 2.08, "Li_to_that_A": 4.67, "over_the_lowest_form_eV": {"r²SCAN": 0.87}}, {"form": "G", "Li": {"height_A": 2.05, "neighbours_A": {"Cu": [2.37, 2.46, 2.5, 2.51, 2.54, 2.58, 2.62, 2.66, 2.68, 2.86, 2.91]}, "next_atom_beyond_those_A": 3.37, "Voronoi_volume_A3": 13.5, "from_the_nearest_Cu_site_A": 0.18, "Bader_charge_e": 0.85}, "emptiest_Cu_site_before_it_was_emptied": {"height_A": 1.56, "neighbours_A": {"Cu": [2.43, 2.43, 2.52, 2.52, 2.53, 2.53, 2.53, 2.55, 2.55, 2.56, 2.82, 3.13]}, "next_atom_beyond_those_A": 3.55, "Voronoi_volume_A3": 12.2}, "nearest_atom_to_that_site_now_A": 2.2, "Li_to_that_A": 2.36, "over_the_lowest_form_eV": {"r²SCAN": 0.95}}, {"form": "H", "Li": {"height_A": 1.55, "neighbours_A": {"Cu": [2.44, 2.44, 2.48, 2.48, 2.56, 2.57, 2.58, 2.59, 2.59, 2.91, 3.09]}, "next_atom_beyond_those_A": 3.54, "Voronoi_volume_A3": 13.3, "from_the_nearest_Cu_site_A": 0.08, "Bader_charge_e": 0.84}, "emptiest_Cu_site_before_it_was_emptied": {"height_A": 2.71, "neighbours_A": {"Cu": [2.44, 2.44, 2.5, 2.51, 2.51, 2.52, 2.52, 2.54, 2.56, 2.56, 2.56, 2.89]}, "next_atom_beyond_those_A": 3.55, "Voronoi_volume_A3": 11.6}, "nearest_atom_to_that_site_now_A": 2.37, "Li_to_that_A": 2.5, "over_the_lowest_form_eV": {"r²SCAN": 0.97}}], "lowest_form_over_the_lowest_state_of_Li_here_eV": {"r²SCAN": 0.44, "PBEsol": 0.45, "RPBE": 0.37}, "main_hops": [{"hop": 1, "between_forms": ["one that isn't listed", "A"], "atoms_that_move_A": [["Cu", 3.36], ["Li", 2.34], ["Cu", 2.34], ["Cu", 2.33]], "Li_at_the_top": {"height_A": 0.3, "neighbours_A": {"Cu": [2.35, 2.48, 2.57, 2.69, 2.7, 2.72, 2.88, 2.92, 3.02, 3.02, 3.05, 3.06, 3.11]}, "next_atom_beyond_those_A": 3.48, "Voronoi_volume_A3": 15.1, "Bader_charge_e": 0.86}, "top_over_the_lowest_form_eV": {"r²SCAN": 0.99}}, {"hop": 2, "between_forms": ["one that isn't listed", "D"], "atoms_that_move_A": [["Li", 2.54], ["Cu", 2.44]], "Li_at_the_top": {"height_A": 0.57, "neighbours_A": {"Cu": [2.25, 2.42, 2.48, 2.55, 2.58, 2.74, 2.86]}, "next_atom_beyond_those_A": 3.05, "Voronoi_volume_A3": 14.5, "Bader_charge_e": 0.85}, "top_over_the_lowest_form_eV": {"r²SCAN": 1.01}}, {"hop": 3, "between_forms": ["D", "B"], "atoms_that_move_A": [["Cu", 2.25], ["Li", 2.18]], "Li_at_the_top": {"height_A": 1.12, "neighbours_A": {"Cu": [2.29, 2.34, 2.42, 2.46, 2.63, 2.64, 2.67, 2.74, 2.76]}, "next_atom_beyond_those_A": 3.1, "Voronoi_volume_A3": 13.2, "Bader_charge_e": 0.84}, "top_over_its_two_ends_eV": {"r²SCAN": [0.25, 0.56]}, "top_over_the_lowest_form_eV": {"r²SCAN": 1.02}}, {"hop": 4, "between_forms": ["C", "F"], "atoms_that_move_A": [["Cu", 1.98]], "Cu_at_the_top": {"height_A": 1.79, "neighbours_A": {"Cu": [2.32, 2.41, 2.41, 2.44, 2.51, 2.72, 2.78, 2.82]}, "next_atom_beyond_those_A": 3.08, "Voronoi_volume_A3": 14.2, "Bader_charge_e": 0.04}, "top_over_its_two_ends_eV": {"r²SCAN": [0.44, 0.2]}, "top_over_the_lowest_form_eV": {"r²SCAN": 1.07}}, {"hop": 5, "between_forms": ["E", "G"], "atoms_that_move_A": [["Li", 2.25]], "Li_at_the_top": {"height_A": 1.8, "neighbours_A": {"Cu": [2.28, 2.33, 2.5, 2.58, 2.59, 2.69, 2.82]}, "next_atom_beyond_those_A": 2.93, "Voronoi_volume_A3": 14.7, "Bader_charge_e": 0.85}, "top_over_its_two_ends_eV": {"r²SCAN": [0.23, 0.14]}, "top_over_the_lowest_form_eV": {"r²SCAN": 1.09}}, {"hop": 6, "between_forms": ["one that isn't listed", "one that isn't listed"], "atoms_that_move_A": [["Cu", 2.19]], "Cu_at_the_top": {"height_A": 1.77, "neighbours_A": {"Li": [2.3], "Cu": [2.4, 2.41, 2.45, 2.52, 2.68, 2.79, 2.8]}, "next_atom_beyond_those_A": 3.14, "Voronoi_volume_A3": 14.2, "Bader_charge_e": -0.07}, "top_over_the_lowest_form_eV": {"r²SCAN": 1.12}}, {"hop": 7, "between_forms": ["B", "H"], "atoms_that_move_A": [["Cu", 2.39]], "Cu_at_the_top": {"height_A": 1.73, "neighbours_A": {"Cu": [2.31, 2.41, 2.48, 2.5, 2.61, 2.71, 2.8], "Li": [2.43]}, "next_atom_beyond_those_A": 3.25, "Voronoi_volume_A3": 14.2, "Bader_charge_e": -0.06}, "top_over_its_two_ends_eV": {"r²SCAN": [0.69, 0.19]}, "top_over_the_lowest_form_eV": {"r²SCAN": 1.16}}, {"hop": 8, "between_forms": ["one that isn't listed", "one that isn't listed"], "atoms_that_move_A": [["Cu", 1.95]], "Cu_at_the_top": {"height_A": 0.87, "neighbours_A": {"Cu": [2.36, 2.36, 2.43, 2.43, 2.47]}, "next_atom_beyond_those_A": 2.75, "Voronoi_volume_A3": 14.3, "Bader_charge_e": -0.03}, "top_over_the_lowest_form_eV": {"r²SCAN": 1.16}}, {"hop": 9, "between_forms": ["one that isn't listed", "G"], "atoms_that_move_A": [["Cu", 2.29]], "Cu_at_the_top": {"height_A": 0.47, "neighbours_A": {"Li": [2.37], "Cu": [2.38, 2.38, 2.55, 2.58, 2.59, 2.65, 2.9, 2.95]}, "next_atom_beyond_those_A": 3.12, "Voronoi_volume_A3": 14.6, "Bader_charge_e": -0.05}, "top_over_the_lowest_form_eV": {"r²SCAN": 1.17}}], "lowest_route_along_[001]": {"highest_hop": 4, "migration_barrier_eV": {"r²SCAN": 1.07, "PBEsol": 1.09, "RPBE": 0.91}}, "lowest_route_along_[1-30]": {"hops_in_a_repeat": 19, "repeat_A": {"[001]": 3.58, "[1-30]": 5.65}, "highest_hop": 9, "migration_barrier_eV": {"r²SCAN": 1.17, "PBEsol": 1.18, "RPBE": 0.99}}}, {"defect": "Li as an interstitial, or on a site beside an interstitial Cu atom", "searched": {"PET-MAD": {"starts": 130, "forms": 47, "paths": 513}, "r²SCAN": {"forms": 11, "paths": 8, "further_tops_looked_at": 9}}, "forms": [{"form": "A", "Li": {"height_A": 0.0, "neighbours_A": {"Cu": [2.66, 2.66, 2.68, 2.69, 2.69, 2.69, 2.86, 2.86, 2.89, 2.9, 2.91, 2.91, 2.91, 2.91]}, "next_atom_beyond_those_A": 3.48, "Voronoi_volume_A3": 15.0, "from_the_nearest_Cu_site_A": 0.08, "Bader_charge_e": 0.87}, "Cu_atom_farthest_off_a_site": {"height_A": 0.01, "neighbours_A": {"Cu": [2.3, 2.31, 2.31, 2.35, 2.35, 2.35, 2.36, 2.51, 2.51, 2.76, 2.79]}, "next_atom_beyond_those_A": 3.78, "Voronoi_volume_A3": 10.3, "from_the_nearest_Cu_site_A": 1.95}, "Li_to_that_A": 3.78, "host_atoms_well_off_their_sites": 1, "over_the_lowest_form_eV": {"r²SCAN": 0.0}}, {"form": "B", "Li": {"height_A": 1.75, "neighbours_A": {"Cu": [2.25, 2.35, 2.41, 2.41, 2.49, 2.49, 2.52, 2.52, 2.64, 2.82]}, "next_atom_beyond_those_A": 2.91, "Voronoi_volume_A3": 11.4, "from_the_nearest_Cu_site_A": 0.3, "Bader_charge_e": 0.83}, "Cu_atom_farthest_off_a_site": {"height_A": 0.11, "neighbours_A": {"Li": [2.25], "Cu": [2.32, 2.32, 2.33, 2.33, 2.36, 2.36, 2.51, 2.51, 2.66, 2.93]}, "next_atom_beyond_those_A": 3.71, "Voronoi_volume_A3": 10.2, "from_the_nearest_Cu_site_A": 1.95}, "Li_to_that_A": 2.25, "host_atoms_well_off_their_sites": 1, "over_the_lowest_form_eV": {"r²SCAN": 0.42}}, {"form": "C", "Li": {"height_A": 1.09, "neighbours_A": {"Cu": [2.31, 2.33, 2.35, 2.43, 2.43, 2.57, 2.57, 2.6, 2.65]}, "next_atom_beyond_those_A": 3.04, "Voronoi_volume_A3": 12.2, "from_the_nearest_Cu_site_A": 0.37, "Bader_charge_e": 0.83}, "Cu_atom_farthest_off_a_site": {"height_A": 0.13, "neighbours_A": {"Cu": [2.28, 2.31, 2.34, 2.34, 2.35, 2.38, 2.5, 2.53, 2.61, 2.96], "Li": [2.35]}, "next_atom_beyond_those_A": 3.7, "Voronoi_volume_A3": 10.3, "from_the_nearest_Cu_site_A": 1.96}, "Li_to_that_A": 2.35, "host_atoms_well_off_their_sites": 1, "over_the_lowest_form_eV": {"r²SCAN": 0.44}}, {"form": "D", "Li": {"height_A": 0.0, "neighbours_A": {"Cu": [2.26, 2.26, 2.26, 2.3, 2.3, 2.3, 2.31, 2.52, 2.53, 2.8, 2.8]}, "next_atom_beyond_those_A": 3.69, "Voronoi_volume_A3": 9.8, "from_the_nearest_Cu_site_A": 1.97, "Bader_charge_e": 0.81}, "over_the_lowest_form_eV": {"r²SCAN": 0.47}}, {"form": "E", "Li": {"height_A": 1.79, "neighbours_A": {"Cu": [2.29, 2.33, 2.36, 2.48, 2.52, 2.55, 2.59, 2.61, 2.62]}, "next_atom_beyond_those_A": 2.98, "Voronoi_volume_A3": 12.3, "from_the_nearest_Cu_site_A": 1.24, "Bader_charge_e": 0.84}, "Cu_atom_farthest_off_a_site": {"height_A": 1.59, "neighbours_A": {"Cu": [2.35, 2.37, 2.39, 2.39, 2.41, 2.43, 2.58, 2.6, 2.85, 2.86], "Li": [2.59]}, "next_atom_beyond_those_A": 3.37, "Voronoi_volume_A3": 11.7, "from_the_nearest_Cu_site_A": 1.39}, "Li_to_that_A": 2.59, "host_atoms_well_off_their_sites": 3, "over_the_lowest_form_eV": {"r²SCAN": 0.88}}], "lowest_form_over_the_lowest_state_of_Li_here_eV": {"r²SCAN": 0.23, "PBEsol": 0.23, "RPBE": 0.21}, "main_hops": [{"hop": 1, "between_forms": ["D", "C"], "atoms_that_move_A": [["Cu", 1.94], ["Li", 1.85]], "Li_at_the_top": {"height_A": 0.48, "neighbours_A": {"Cu": [2.26, 2.29, 2.3, 2.39, 2.4, 2.45, 2.52, 2.6, 2.7]}, "next_atom_beyond_those_A": 2.94, "Voronoi_volume_A3": 11.3, "Bader_charge_e": 0.83}, "top_over_its_two_ends_eV": {"r²SCAN": [0.25, 0.29]}, "top_over_the_lowest_form_eV": {"r²SCAN": 0.72}}, {"hop": 2, "between_forms": ["C", "C"], "atoms_that_move_A": [["Cu", 2.16], ["Cu", 2.16]], "Cu_at_the_top": {"height_A": 0.4, "neighbours_A": {"Li": [2.28], "Cu": [2.31, 2.34, 2.44, 2.45, 2.49, 2.5, 2.52, 2.63, 2.85, 2.89]}, "next_atom_beyond_those_A": 3.31, "Voronoi_volume_A3": 11.4, "Bader_charge_e": -0.13}, "top_over_its_two_ends_eV": {"r²SCAN": [0.34, 0.34]}, "top_over_the_lowest_form_eV": {"r²SCAN": 0.77}}, {"hop": 3, "between_forms": ["one that isn't listed", "D"], "atoms_that_move_A": [["Cu", 1.45], ["Cu", 1.42], ["Cu", 1.22], ["Li", 1.11]], "Li_at_the_top": {"height_A": 1.02, "neighbours_A": {"Cu": [2.33, 2.39, 2.39, 2.49, 2.54, 2.54, 2.75, 2.79, 2.84, 2.85, 2.87, 2.88]}, "next_atom_beyond_those_A": 3.22, "Voronoi_volume_A3": 12.7, "Bader_charge_e": 0.85}, "top_over_the_lowest_form_eV": {"r²SCAN": 0.95}}, {"hop": 4, "between_forms": ["B", "E"], "atoms_that_move_A": [["Cu", 1.53], ["Li", 1.25], ["Cu", 1.23]], "Li_at_the_top": {"height_A": 1.65, "neighbours_A": {"Cu": [2.35, 2.36, 2.36, 2.42, 2.42, 2.44, 2.48, 2.68, 2.72, 2.91]}, "next_atom_beyond_those_A": 3.11, "Voronoi_volume_A3": 11.9, "Bader_charge_e": 0.83}, "top_over_its_two_ends_eV": {"r²SCAN": [0.61, 0.16]}, "top_over_the_lowest_form_eV": {"r²SCAN": 1.03}}], "lowest_route_along_[001]": {"hops_in_a_repeat": 3, "repeat_A": {"[001]": 3.58, "[1-30]": 0.0}, "highest_hop": 2, "migration_barrier_eV": {"r²SCAN": 0.77, "PBEsol": 0.71, "RPBE": 0.68}}, "lowest_route_along_[1-30]": {"highest_hop": 4, "migration_barrier_eV": {"r²SCAN": 1.03, "PBEsol": 0.99, "RPBE": 0.89}}}], "result": {"in the perfect crystal": {"carried_in_r²SCAN_by": "Li in place of Cu, with one Cu vacancy", "activation_energy_eV": {"r²SCAN": 1.89, "PBEsol": 2.0, "RPBE": 1.63}}, "along [001]": {"carried_in_r²SCAN_by": "Li as an interstitial, or on a site beside an interstitial Cu atom", "activation_energy_eV": {"r²SCAN": 1.0, "PBEsol": 0.94, "RPBE": 0.89}}, "along [1-30]": {"carried_in_r²SCAN_by": "Li as an interstitial, or on a site beside an interstitial Cu atom", "activation_energy_eV": {"r²SCAN": 1.26, "PBEsol": 1.22, "RPBE": 1.1}}, "segregation_energy_eV_negative_if_bound": {"r²SCAN": -0.47, "PBEsol": -0.44, "RPBE": -0.4}, "easiest_top_over_the_lowest_state_in_the_perfect_crystal_eV": {"r²SCAN": 0.54, "PBEsol": 0.51, "RPBE": 0.49}, "easiest_direction_less_the_perfect_crystal_eV": {"r²SCAN": -0.88, "PBEsol": -1.06, "RPBE": -0.74}, "agreement": "The methods agree on the sign. In r²SCAN, PBEsol and RPBE the activation energy is lower along the boundary. They span 0.32 eV, or 30% of the largest.", "with_the_segregation_energy_counted": {"about": "That difference plus the segregation energy is the change in the activation energy of the flux of Li, while it's dilute and in equilibrium with the perfect crystal. A strongly bound one soon fills its sites, and then gains less.", "easiest_direction_less_the_perfect_crystal_eV": {"r²SCAN": -1.35, "PBEsol": -1.49, "RPBE": -1.14}, "agreement": "The methods agree on the sign. In r²SCAN, PBEsol and RPBE that flux has a lower activation energy along the boundary. They span 0.35 eV, or 23% of the largest."}, "log10_rates": {"about": "The common logarithm of (kT/h) exp(−E/kT), per second, with that activation energy as E. The prefactor is assumed, and entropies and correlation are left out, so it may be off by a few powers of ten.", "at_100_C": {"easiest direction": {"r²SCAN": -0.6, "PBEsol": 0.2, "RPBE": 0.9, "spread": 1.5}, "perfect crystal": {"r²SCAN": -12.6, "PBEsol": -14.1, "RPBE": -9.1, "spread": 5.0}}, "at_400_C": {"easiest direction": {"r²SCAN": 5.7, "PBEsol": 6.1, "RPBE": 6.5, "spread": 0.8}, "perfect crystal": {"r²SCAN": -1.0, "PBEsol": -1.8, "RPBE": 0.9, "spread": 2.7}}}}, "structures": {"of": "Li as an interstitial, or on a site beside an interstitial Cu atom, at the boundary, relaxed in r²SCAN", "cell_A": [[7.1513, 5.6536, 0.0], [-7.1513, 5.6536, 0.0], [0.0, 0.0, 23.2678]], "boundary_at_z_A": 11.63, "symbols": "Cu Cu Cu Cu Cu Cu Cu Cu Cu Cu Cu Cu Cu Cu Cu Cu Cu Cu Cu Cu Cu Cu Cu Cu Cu Cu Cu Cu Cu Cu Cu Cu Cu Cu Cu Cu Cu Cu Cu Cu Cu Cu Cu Cu Cu Cu Cu Cu Cu Cu Cu Cu Cu Cu Cu Cu Cu Cu Cu Cu Cu Cu Cu Cu Cu Cu Cu Cu Cu Cu Cu Cu Cu Cu Cu Cu Cu Cu Cu Cu Cu Cu Cu Cu Cu Cu Cu Cu Cu Cu Cu Cu Cu Cu Cu Cu Cu Cu Cu Cu Cu Cu Cu Cu Cu Cu Cu Cu Cu Cu Cu Cu Cu Cu Cu Cu Cu Cu Cu Cu Cu Cu Cu Cu Cu Cu Cu Cu Cu Cu Cu Cu Cu Cu Cu Cu Cu Cu Cu Cu Cu Cu Cu Cu Cu Cu Cu Cu Cu Cu Cu Cu Cu Cu Cu Cu Cu Cu Cu Cu Li", "lowest_form_A": [[-0.89, 10.37, 0.0], [-2.68, 6.55, 0.0], [-2.68, 8.78, 1.15], [-0.89, 7.06, 1.56], [-0.89, 7.06, 21.7], [-2.68, 8.78, 22.12], [2.68, 4.71, 0.0], [0.89, 0.9, 0.0], [0.89, 3.13, 1.15], [2.68, 1.4, 1.56], [2.68, 1.4, 21.7], [0.89, 3.13, 22.12], [2.68, 10.37, 0.0], [0.89, 6.55, 0.0], [0.89, 8.78, 1.15], [2.68, 7.06, 1.56], [2.68, 7.06, 21.7], [0.89, 8.78, 22.12], [6.26, 10.37, 0.0], [4.47, 6.55, 0.0], [4.47, 8.78, 1.15], [6.26, 7.06, 1.56], [6.26, 7.06, 21.7], [4.47, 8.78, 22.12], [-2.68, 11.01, 2.09], [-0.89, 9.35, 2.7], [-2.68, 7.61, 3.28], [-0.89, 5.93, 3.82], [-2.68, 9.89, 4.37], [-0.88, 8.19, 4.96], [-2.67, 6.49, 5.52], [-0.9, 10.45, 6.06], [-2.68, 8.76, 6.61], [-0.86, 7.05, 7.23], [-2.7, 11.0, 7.75], [-0.9, 9.33, 8.3], [-2.69, 7.58, 8.8], [-0.88, 5.9, 9.52], [-2.66, 9.93, 10.0], [-1.09, 8.1, 10.45], [-2.77, 6.49, 11.63], [-0.86, 10.33, 11.63], [-1.1, 8.11, 12.81], [-2.66, 9.93, 13.26], [-0.88, 5.9, 13.74], [-2.69, 7.59, 14.46], [-0.9, 9.34, 14.96], [-2.7, 11.01, 15.52], [-0.86, 7.05, 16.03], [-2.68, 8.76, 16.65], [-0.9, 10.46, 17.21], [-2.67, 6.49, 17.74], [-0.88, 8.19, 18.31], [-2.68, 9.89, 18.9], [-0.89, 5.93, 19.45], [-2.68, 7.61, 19.98], [-0.89, 9.35, 20.57], [-2.68, 11.01, 21.18], [0.89, 5.36, 2.09], [2.68, 3.7, 2.69], [0.89, 1.95, 3.27], [2.69, 0.28, 3.81], [0.89, 4.23, 4.37], [2.68, 2.54, 4.94], [0.9, 0.84, 5.48], [2.67, 4.8, 6.07], [0.9, 3.1, 6.63], [2.67, 1.4, 7.18], [0.9, 5.36, 7.81], [2.67, 3.67, 8.32], [0.9, 1.94, 8.92], [2.72, 0.3, 9.49], [0.9, 4.15, 10.1], [2.8, 2.51, 10.46], [0.9, 6.23, 11.6], [2.77, 4.68, 11.63], [2.8, 2.52, 12.8], [0.9, 4.16, 13.16], [2.72, 0.3, 13.78], [0.9, 1.94, 14.34], [2.67, 3.68, 14.95], [0.9, 5.36, 15.45], [2.67, 1.4, 16.08], [0.9, 3.1, 16.63], [2.67, 4.8, 17.2], [0.9, 0.84, 17.78], [2.68, 2.54, 18.33], [0.9, 4.24, 18.9], [2.69, 0.28, 19.46], [0.9, 1.96, 20.0], [2.68, 3.7, 20.58], [0.89, 5.36, 21.18], [0.89, 11.01, 2.09], [2.68, 9.35, 2.7], [0.89, 7.6, 3.28], [2.68, 5.93, 3.82], [0.9, 9.89, 4.38], [2.68, 8.19, 4.96], [0.9, 6.48, 5.52], [2.69, 10.45, 6.06], [0.9, 8.75, 6.66], [2.65, 7.05, 7.23], [0.9, 11.05, 7.72], [2.7, 9.33, 8.3], [0.9, 7.61, 9.01], [2.68, 5.9, 9.52], [0.9, 10.02, 9.87], [2.88, 8.1, 10.45], [0.9, 8.54, 11.64], [2.66, 10.33, 11.63], [2.89, 8.11, 12.82], [0.9, 10.03, 13.4], [2.67, 5.9, 13.74], [0.9, 7.62, 14.25], [2.7, 9.34, 14.96], [0.9, 11.05, 15.55], [2.65, 7.05, 16.03], [0.9, 8.75, 16.61], [2.69, 10.45, 17.21], [0.9, 6.49, 17.74], [2.68, 8.19, 18.31], [0.9, 9.89, 18.89], [2.68, 5.93, 19.45], [0.9, 7.61, 19.98], [2.68, 9.35, 20.57], [0.9, 11.01, 21.17], [4.47, 11.01, 2.09], [6.26, 9.35, 2.69], [4.46, 7.61, 3.28], [6.25, 5.93, 3.81], [4.47, 9.89, 4.37], [6.26, 8.19, 4.94], [4.46, 6.49, 5.52], [6.28, 10.45, 6.07], [4.47, 8.75, 6.61], [6.27, 7.05, 7.18], [4.49, 11.0, 7.75], [6.27, 9.32, 8.32], [4.49, 7.58, 8.8], [6.23, 5.95, 9.48], [4.46, 9.93, 10.0], [6.15, 8.16, 10.46], [4.57, 6.49, 11.63], [6.18, 10.33, 11.63], [6.15, 8.17, 12.8], [4.46, 9.93, 13.26], [6.22, 5.96, 13.78], [4.49, 7.59, 14.46], [6.28, 9.33, 14.95], [4.49, 11.01, 15.52], [6.28, 7.06, 16.08], [4.48, 8.76, 16.65], [6.28, 10.45, 17.2], [4.46, 6.49, 17.75], [6.26, 8.19, 18.32], [4.47, 9.89, 18.9], [6.25, 5.93, 19.46], [4.47, 7.61, 19.99], [6.26, 9.35, 20.58], [4.47, 11.01, 21.18], [0.9, 1.02, 11.63]], "top_of_the_easiest_route_A": [[-0.89, 10.37, 0.0], [-2.68, 6.55, 0.0], [-2.68, 8.78, 1.15], [-0.89, 7.06, 1.56], [-0.89, 7.06, 21.7], [-2.68, 8.78, 22.12], [2.68, 4.71, 0.0], [0.89, 0.9, 0.0], [0.89, 3.13, 1.15], [2.68, 1.4, 1.56], [2.68, 1.4, 21.7], [0.89, 3.13, 22.12], [2.68, 10.37, 0.0], [0.89, 6.55, 0.0], [0.89, 8.78, 1.15], [2.68, 7.06, 1.56], [2.68, 7.06, 21.7], [0.89, 8.78, 22.12], [6.26, 10.37, 0.0], [4.47, 6.55, 0.0], [4.47, 8.78, 1.15], [6.26, 7.06, 1.56], [6.26, 7.06, 21.7], [4.47, 8.78, 22.12], [-2.68, 11.0, 2.09], [-0.89, 9.33, 2.7], [-2.68, 7.57, 3.28], [-0.89, 5.89, 3.82], [-2.68, 9.85, 4.37], [-0.89, 8.13, 4.95], [-2.68, 6.42, 5.52], [-0.89, 10.4, 6.04], [-2.68, 8.68, 6.62], [-0.89, 6.97, 7.21], [-2.67, 10.94, 7.75], [-0.88, 9.26, 8.26], [-2.68, 7.48, 8.84], [-0.88, 5.74, 9.42], [-2.6, 9.81, 9.97], [-2.76, 6.23, 11.34], [-0.91, 10.48, 11.69], [-2.24, 8.4, 12.04], [-2.72, 10.22, 13.38], [-0.9, 6.27, 13.45], [-2.66, 7.78, 14.37], [-0.88, 9.44, 14.87], [-2.69, 11.15, 15.56], [-0.9, 7.16, 16.01], [-2.67, 8.86, 16.61], [-0.89, 10.54, 17.18], [-2.67, 6.56, 17.72], [-0.89, 8.26, 18.3], [-2.68, 9.95, 18.88], [-0.89, 5.97, 19.44], [-2.68, 7.64, 19.98], [-0.89, 9.38, 20.57], [-2.68, 11.02, 21.17], [0.89, 5.34, 2.09], [2.68, 3.67, 2.7], [0.9, 1.92, 3.28], [2.69, 0.24, 3.81], [0.9, 4.19, 4.38], [2.69, 2.48, 4.95], [0.89, 0.78, 5.51], [2.69, 4.73, 6.06], [0.91, 3.02, 6.64], [2.68, 1.31, 7.19], [0.92, 5.25, 7.77], [2.71, 3.58, 8.32], [0.93, 1.86, 8.93], [2.66, 0.17, 9.48], [0.96, 4.08, 10.06], [2.8, 2.4, 10.5], [0.91, 0.97, 11.61], [2.84, 4.66, 11.61], [2.6, 2.59, 12.82], [0.88, 4.34, 13.17], [2.8, 0.4, 13.7], [0.9, 2.03, 14.38], [2.64, 3.81, 14.95], [0.84, 5.48, 15.43], [2.71, 1.5, 16.02], [0.89, 3.19, 16.61], [2.66, 4.88, 17.19], [0.91, 0.92, 17.75], [2.69, 2.6, 18.3], [0.89, 4.29, 18.88], [2.69, 0.32, 19.44], [0.9, 1.99, 19.98], [2.68, 3.72, 20.57], [0.89, 5.37, 21.17], [0.9, 11.0, 2.09], [2.68, 9.33, 2.7], [0.89, 7.57, 3.28], [2.68, 5.89, 3.81], [0.9, 9.85, 4.36], [2.69, 8.14, 4.95], [0.9, 6.42, 5.52], [2.68, 10.38, 6.07], [0.9, 8.68, 6.61], [2.7, 6.97, 7.19], [0.89, 10.93, 7.76], [2.66, 9.23, 8.32], [0.92, 7.48, 8.83], [2.71, 5.83, 9.48], [0.81, 9.79, 10.03], [2.58, 8.06, 10.5], [1.03, 6.26, 11.37], [2.56, 10.32, 11.6], [2.66, 8.25, 12.82], [0.95, 10.22, 13.34], [2.58, 6.05, 13.71], [0.89, 7.76, 14.43], [2.72, 9.46, 14.94], [0.92, 11.14, 15.54], [2.68, 7.15, 16.04], [0.9, 8.86, 16.63], [2.71, 10.54, 17.18], [0.88, 6.56, 17.72], [2.68, 8.26, 18.3], [0.9, 9.95, 18.88], [2.67, 5.97, 19.44], [0.89, 7.64, 19.98], [2.68, 9.38, 20.57], [0.9, 11.02, 21.17], [4.47, 11.0, 2.09], [6.26, 9.32, 2.7], [4.47, 7.58, 3.28], [6.26, 5.9, 3.8], [4.47, 9.84, 4.38], [6.26, 8.14, 4.96], [4.48, 6.43, 5.5], [6.26, 10.38, 6.08], [4.47, 8.67, 6.64], [6.26, 6.97, 7.21], [4.46, 10.9, 7.77], [6.27, 9.2, 8.31], [4.45, 7.5, 8.93], [6.27, 5.86, 9.49], [4.43, 9.73, 10.06], [6.27, 8.07, 10.47], [4.44, 6.66, 11.65], [6.28, 10.33, 11.56], [6.28, 8.21, 12.77], [4.49, 9.96, 13.15], [6.26, 6.07, 13.81], [4.46, 7.68, 14.33], [6.26, 9.45, 14.88], [4.53, 11.14, 15.41], [6.26, 7.16, 16.06], [4.48, 8.84, 16.6], [6.26, 10.53, 17.17], [4.46, 6.57, 17.76], [6.26, 8.26, 18.32], [4.48, 9.94, 18.88], [6.26, 5.97, 19.45], [4.47, 7.64, 19.99], [6.26, 9.38, 20.58], [4.47, 11.02, 21.17], [0.24, 8.33, 12.2], [-0.87, 7.92, 10.28]]}, "run_times": ["search for forms and paths on the learned potential PET-MAD, 23 runs (107 to 161 atoms): 2 to 1,121 s each on 8 vCPUs (AMD EPYC, Intel Xeon).", "search for forms and paths on the learned potential PET-MAD, 2 runs (159 to 161 atoms): 2,555 to 3,259 s each on 16 vCPUs (AMD EPYC, Intel Xeon).", "force constants on the learned potential PET-MAD, from which DFT's optimiser starts, 30 runs (159 to 161 atoms): 49 to 342 s each on 8 vCPUs (AMD EPYC, Intel Xeon).", "r²SCAN relaxations of forms, paths and saddles in the DFT code, 38 runs (159 to 161 atoms): 10 to 92 s each on one H100.", "r²SCAN single point, with a search for lower electronic states, in the DFT code, 34 runs (107 to 161 atoms): 32 to 66 s each on one H100.", "PBEsol stresses of the perfect crystal, for its lattice, in the DFT code (1 atoms): 4 s on 16 vCPUs (AMD EPYC).", "PBEsol single point, with a search for lower electronic states, in the DFT code, 10 runs (159 to 161 atoms): 25 to 38 s each on one H100.", "RPBE stresses of the perfect crystal, for its lattice, in the DFT code (1 atoms): 5 s on 16 vCPUs (AMD EPYC).", "RPBE single point, with a search for lower electronic states, in the DFT code, 10 runs (159 to 161 atoms): 26 to 36 s each on one H100.", "r²SCAN single point, with a search for lower electronic states, in the DFT code, 2 runs (108 to 160 atoms): 371 to 796 s each on 16 vCPUs (AMD EPYC).", "PBEsol single point, with a search for lower electronic states, in the DFT code (160 atoms): 453 s on 16 vCPUs (AMD EPYC).", "RPBE single point, with a search for lower electronic states, in the DFT code (160 atoms): 482 s on 16 vCPUs (AMD EPYC).", "r²SCAN relaxations of forms, paths and saddles in the DFT code, 10 runs (107 to 108 atoms): 175 to 416 s each on 8 vCPUs (AMD EPYC 9755).", "PBEsol single point, with a search for lower electronic states, in the DFT code, 5 runs (107 to 108 atoms): 311 to 696 s each on 8 vCPUs (AMD EPYC, AMD EPYC 9755).", "RPBE single point, with a search for lower electronic states, in the DFT code, 5 runs (107 to 108 atoms): 339 to 701 s each on 8 vCPUs (AMD EPYC, AMD EPYC 9755)."]}